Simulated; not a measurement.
{"formula": "Ga7AlAs8", "space_group": "F-43m", "property": "a dopant's or impurity's charge states, levels and formation energy", "of": {"defect": "Ir on Al's site"}, "series": ["Guests on Al's site in Ga7AlAs8 (F-43m)", "Ir on Al's site in different crystals"], "results": {"r²SCAN": {"method": {"name": "r²SCAN supercell at one k-point, searched from several starting structures in PBEsol, corrected for its size, and set against HSE06's band edges, with the energies of the states that are stable or nearly so from a larger supercell of 128 atoms at four k-points", "program": "VASP 6.6.1 for the supercells and the alignment of the band edges, and our DFT code for the host's permittivities, gap in HSE06 and competing phases, with our own scripts for the search, the relaxations and the size correction", "known_error": "As it's run here, against 33 measured levels of 4d and 5d metals on a site (21 in Si or Ge), this method was 0.18 eV off on average, or 14% of the gap (35% at worst), and mostly too high, where guessing mid-gap is 26% off. Any that it didn't find in the gap (5) count as at its edge. That passed our mark. The tests of the method as it's run here weren't blind: the calculation, and our rules for which values count, were refined after results on those cases had been seen, though nothing was fitted to them. Formation energies were checked only for 8 interstitial 3d metals in Si, and were 0.43 eV (16%) from measured ones on average, and mostly too low.", "formation_energies": "They are VASP's, all raised by 0.03 eV, which is our DFT code's difference from it on single points at a charge of 0, each with its own elements. That is because VASP's PAW files here are lighter."}, "values": {"host_band_gap_in_HSE06_eV": 1.48, "stable_charges": [2, 1, 0, -1, -2], "transition_levels": [{"charges": "+2/+1", "above_valence_band_eV": 0.15, "below_conduction_band_eV": 1.34}, {"charges": "+1/0", "above_valence_band_eV": 0.68, "below_conduction_band_eV": 0.8}, {"charges": "0/-1", "above_valence_band_eV": 0.98, "below_conduction_band_eV": 0.51}, {"charges": "-1/-2", "above_valence_band_eV": 1.48, "below_conduction_band_eV": 0.0}], "formation_energy_with_fermi_level_at_valence_band_top_eV": {"+2": 2.11, "+1": 2.25, "0": 2.93, "-1": 3.91, "-2": 5.39}, "formation_energy_with_fermi_level_in_mid_gap_eV": 2.93, "growth_for_these_energies": {"favours_the_defect": "most", "chemical_potentials_from_elements_at_0_K_eV": {"Ir": -1.11, "Al": -0.96}, "in_equilibrium_with": ["solid IrAs₃ from the Materials Project", "solid AlAs from the Materials Project", "solid IrAl from the Materials Project"]}, "unpaired_electrons": {"+2": 0, "+1": 1, "0": 0, "-1": null, "-2": 2}, "capture_of_a_carrier": {"check_of_the_relaxation_energy": {"method": "r²SCAN in VASP, on its own structures, corrected for each cell's size", "in_the_first_supercell_at_one_k_point_eV": 0.19, "in_128_atoms_with_four_k_points_eV": 0.01, "note": "If the defect's level is nearly degenerate, those four can hide a real Jahn–Teller distortion, and that cell's value may itself be too low."}, "doubt": "In r²SCAN a larger supercell with four k-points makes the relaxation energy 95% lower. If the defect's level is nearly degenerate, those four can hide a real Jahn–Teller distortion, and that cell's value may itself be too low. Neither cell's value is known to be right. This capture's own is the first cell's, so it and the distance, Huang–Rhys factor, barrier and emission that go with it can't be trusted. The zero-phonon line doesn't depend on it.", "charge_before": 1, "captures": "electron", "zero_phonon_line_eV": 0.8, "relaxation_energy_eV": 0.19, "mean_phonon_energy_meV": 21, "huang_rhys_factor": null, "classical_barrier_to_nonradiative_capture_eV": null, "emission_peak_if_radiative_eV": null, "emission_width_at_300_K_eV": null}}, "bader_charges": {"method": "Bader's partition of r²SCAN's density in our DFT code, on VASP's structures and spins, in units of e. They are usually much smaller than formal charges.", "by_the_cell's_charge": {"+2": {"guest": -0.22, "atom_that_it_replaces": 2.1, "nearest_neighbours": [{"element": "As", "count": 4, "mean_charge": -0.39, "in_the_perfect_crystal": -1.11}]}, "+1": {"guest": -0.24, "atom_that_it_replaces": 2.1, "nearest_neighbours": [{"element": "As", "count": 4, "mean_charge": -0.44, "in_the_perfect_crystal": -1.11}]}, "0": {"guest": -0.3, "atom_that_it_replaces": 2.1, "nearest_neighbours": [{"element": "As", "count": 4, "mean_charge": -0.46, "in_the_perfect_crystal": -1.11}]}, "−1": {"guest": -0.34, "atom_that_it_replaces": 2.1, "nearest_neighbours": [{"element": "As", "count": 4, "mean_charge": -0.5, "in_the_perfect_crystal": -1.11}]}, "−2": {"guest": -0.39, "atom_that_it_replaces": 2.1, "nearest_neighbours": [{"element": "As", "count": 4, "mean_charge": -0.53, "in_the_perfect_crystal": -1.11}]}}}, "second_code": {"method": "Our DFT code repeated the stable states in r²SCAN as single points on VASP's structures and spins, with its own PAW files and its own energies of the elements. It then searched each for a lower electronic state, with the spin free and the atoms held. The structures, the band edges, any change in a larger supercell and any hydrogen-like estimate are taken from the first calculation, so those aren't checked.", "levels_above_valence_band": {"(+2/+1)": {"VASP_eV": 0.15, "dft_eV": 0.15, "difference_as_percent_of_the_gap": 0.4}, "(+1/0)": {"VASP_eV": 0.68, "dft_eV": 0.69, "difference_as_percent_of_the_gap": 0.3}, "(0/−1)": {"VASP_eV": 0.98, "dft_eV": 0.98, "difference_as_percent_of_the_gap": 0.1}, "(−1/−2)": {"VASP_eV": 1.48, "dft_eV": 1.48, "difference_as_percent_of_the_gap": -0.1}}, "formation_energy_from_the_elements_in_mid_gap": {"VASP_eV": 2.75, "dft_eV": 2.79, "difference_as_percent": 1.1}, "search_by_charge": {"+2": "It found no state more than 0.05 eV lower.", "+1": "It found no state more than 0.05 eV lower.", "0": "It found no state more than 0.05 eV lower.", "−1": "It found no state more than 0.05 eV lower.", "−2": "It found no state more than 0.05 eV lower."}}, "g0w0": {"method": "Our DFT code ran G₀W₀ from r²SCAN, without spin–orbit coupling, on the host's own cell, with a k-mesh of 2×2×2, and on the defect's closed shells, with the supercell's 64 sites and one k-point. A closed shell's quasiparticle gives the level with the atoms held, and our own code corrects that for the cell's size, taking its charge as a point. VASP's energy of the relaxation that follows is added where an electron leaves, and subtracted where one arrives. A level that takes several electrons at once is the mean of its steps. These levels weren't converged in the cell's size or checked against measurements, and a d or f level can depend strongly on the functional from which G₀W₀ starts.", "host's_gap_eV": 1.54, "levels": {"(+2/+1)": {"r²SCAN's_level_as_percent_of_HSE06's_gap": 10, "G₀W₀'s_level_above_its_valence_band_eV": 0.19, "as_percent_of_its_gap": 12, "steps": [{"from_charge": 2, "to_charge": 1, "G₀W₀'s_level_with_the_atoms_held_eV": 0.19, "r²SCAN's_relaxation_energy_eV": 0.14, "change_in_a_larger_supercell_eV": 0.14}]}, "(+1/0)": {"r²SCAN's_level_as_percent_of_HSE06's_gap": 46, "G₀W₀'s_level_above_its_valence_band_eV": 0.71, "as_percent_of_its_gap": 46, "steps": [{"from_charge": 0, "to_charge": 1, "G₀W₀'s_level_with_the_atoms_held_eV": 0.37, "r²SCAN's_relaxation_energy_eV": 0.16, "change_in_a_larger_supercell_eV": 0.18}]}, "(0/−1)": {"r²SCAN's_level_as_percent_of_HSE06's_gap": 66, "G₀W₀'s_level_above_its_valence_band_eV": 1.12, "as_percent_of_its_gap": 72, "steps": [{"from_charge": 0, "to_charge": -1, "G₀W₀'s_level_with_the_atoms_held_eV": 1.39, "r²SCAN's_relaxation_energy_eV": 0.11, "change_in_a_larger_supercell_eV": -0.16}]}}}}, "HSE06": {"method": {"name": "HSE06 supercell at one k-point, with the atoms relaxed from where r²SCAN left them after a search in PBEsol, and corrected for its size, with r²SCAN's changes of energy in a larger supercell of 128 atoms at four k-points", "program": "Our DFT code, after the semilocal runs in VASP 6.6.1, with our own scripts for the search, the relaxations and the size correction", "known_error": "As it's run here, against 33 measured levels of 4d and 5d metals on a site (21 in Si or Ge), this method was 0.12 eV off on average, or 10% of the gap (32% at worst), and mostly too high, where guessing mid-gap is 26% off. Any that it didn't find in the gap (6) count as at its edge. That passed our mark. The tests of the method as it's run here weren't blind: the calculation, and our rules for which values count, were refined after results on those cases had been seen, though nothing was fitted to them."}, "values": {"host_band_gap_eV": 1.48, "stable_charges": [2, 1, 0, -1], "transition_levels": [{"charges": "+2/+1", "above_valence_band_eV": 0.1, "below_conduction_band_eV": 1.38}, {"charges": "+1/0", "above_valence_band_eV": 0.62, "below_conduction_band_eV": 0.87}, {"charges": "0/-1", "above_valence_band_eV": 0.97, "below_conduction_band_eV": 0.52}], "capture_of_a_carrier": {"check_of_the_relaxation_energy": {"method": "r²SCAN in VASP, on its own structures, corrected for each cell's size", "in_the_first_supercell_at_one_k_point_eV": 0.19, "in_128_atoms_with_four_k_points_eV": 0.01, "note": "If the defect's level is nearly degenerate, those four can hide a real Jahn–Teller distortion, and that cell's value may itself be too low."}, "doubt": "In r²SCAN a larger supercell with four k-points makes the relaxation energy 95% lower. If the defect's level is nearly degenerate, those four can hide a real Jahn–Teller distortion, and that cell's value may itself be too low. Neither cell's value is known to be right. This capture's own is the first cell's, so it and the distance, Huang–Rhys factor, barrier and emission that go with it can't be trusted. The zero-phonon line doesn't depend on it.", "charge_before": 1, "captures": "electron", "zero_phonon_line_eV": 0.87, "relaxation_energy_eV": 0.18, "mean_phonon_energy_meV": 20, "huang_rhys_factor": null, "classical_barrier_to_nonradiative_capture_eV": null, "emission_peak_if_radiative_eV": null, "emission_width_at_300_K_eV": null}}}, "DD-RSH-CAM": {"method": {"name": "DD-RSH-CAM supercell at one k-point, with the atoms relaxed from where r²SCAN left them after a search in PBEsol, and corrected for its size, with r²SCAN's changes of energy in a larger supercell of 128 atoms at four k-points", "program": "Our DFT code, after the semilocal runs in VASP 6.6.1, with our own scripts for the search, the relaxations and the size correction", "known_error": "As it's run here, against 31 measured levels of 4d and 5d metals on a site (21 in Si or Ge), this method was 0.17 eV off on average, or 13% of the gap (32% at worst), and mostly too high, where guessing mid-gap is 25% off. Any that it didn't find in the gap (6) count as at its edge. That passed our mark. It gave no value for 2 more. The tests of the method as it's run here weren't blind: the calculation, and our rules for which values count, were refined after results on those cases had been seen, though nothing was fitted to them."}, "values": {"host_band_gap_eV": 1.71, "stable_charges": [2, 1, 0, -1, -2], "transition_levels": [{"charges": "+2/+1", "above_valence_band_eV": 0.14, "below_conduction_band_eV": 1.57}, {"charges": "+1/0", "above_valence_band_eV": 0.65, "below_conduction_band_eV": 1.05}, {"charges": "0/-1", "above_valence_band_eV": 1.0, "below_conduction_band_eV": 0.71}, {"charges": "-1/-2", "above_valence_band_eV": 1.51, "below_conduction_band_eV": 0.19}], "capture_of_a_carrier": {"check_of_the_relaxation_energy": {"method": "r²SCAN in VASP, on its own structures, corrected for each cell's size", "in_the_first_supercell_at_one_k_point_eV": 0.1, "in_128_atoms_with_four_k_points_eV": 0.04, "note": "With those four the defect's level is a partly filled band, which can hide a real Jahn–Teller distortion, so that cell's value may itself be too low."}, "doubt": "In r²SCAN a larger supercell with four k-points makes the relaxation energy 60% lower. With those four the defect's level is a partly filled band, which can hide a real Jahn–Teller distortion, so that cell's value may itself be too low. Neither cell's value is known to be right. This capture's own is the first cell's, so it and the distance, Huang–Rhys factor, barrier and emission that go with it can't be trusted. The zero-phonon line doesn't depend on it.", "charge_before": -1, "captures": "hole", "zero_phonon_line_eV": 1.0, "relaxation_energy_eV": 0.13, "mean_phonon_energy_meV": 25, "huang_rhys_factor": null, "classical_barrier_to_nonradiative_capture_eV": null, "emission_peak_if_radiative_eV": null, "emission_width_at_300_K_eV": null}}}}, "agreement": "The functionals r²SCAN, HSE06 and DD-RSH-CAM agree that this defect can turn positive (a donor level) or negative (an acceptor level), but not on its charges: in r²SCAN and DD-RSH-CAM it is stable at a charge of +2, +1, 0, −1 and −2; in HSE06 at +2, +1, 0 and −1. A level counts here however deep it is, and needn't dope the crystal. Of the levels that can be compared, (−1/−2) differs most: r²SCAN and DD-RSH-CAM put it 100% and 88% of the way up their gaps, and differ by 12% of the gap. These results aren't independent: the hybrids start from r²SCAN's structures and spins, or from each other's, and try no other charge, and r²SCAN takes HSE06's band edges.", "formation_energy_from_the_elements_in_mid_gap": {"about": "The guest comes from its element at 0 K, and any atom that it replaces returns to its own, so no compound limits their chemical potentials. The Fermi level is in the middle of HSE06's gap, and each method has its own lowest charge there. The elements have r²SCAN's structures and magnetic orders in each method, but for weak moments and moves worth under 0.05 eV, and any change that r²SCAN found in a larger supercell is added in each. Unless it's noted otherwise, the r²SCAN and rev-vdW-DF2 values are VASP's, shifted by our DFT code's difference from it on single points in r²SCAN. The HSE06 value comes from the same code and supercells as its levels, with no dispersion forces. The rev-vdW-DF2 value comes from single points in VASP on r²SCAN's structures and spins, at each charge within 0.5 eV of the lowest in r²SCAN. HSE06's and rev-vdW-DF2's formation energies haven't been checked against measurements. HSE06's value rests on elemental Ir, and a hybrid is poorly suited to a metal with partly filled d bands.", "r²SCAN": {"program": "VASP, shifted towards our DFT code", "charge": 0, "energy_eV": 2.79}, "HSE06": {"program": "our DFT code", "charge": 0, "energy_eV": 2.75, "by_charge_with_fermi_level_at_valence_band_top_eV": {"+2": 2.03, "+1": 2.13, "0": 2.75, "−1": 3.71}}, "rev-vdW-DF2": {"program": "VASP, shifted towards our DFT code", "charge": 0, "energy_eV": 2.6}, "agreement": {"on_the_sign": "they agree", "spread_eV": 0.19, "spread_as_percent_of_the_mean_size": 7}}, "explaining_quantities": {"about": "These are for the first supercell, and the charges that came out stable, except those whose energy is only an estimate. Each functional relaxes from the last one's structure, and stops once it's predicted to gain under 8 meV more (16 in r²SCAN, after its first step), so distances may be a few hundredths of an Å off its own minimum, or still the last one's. One k-point can split bonds that should be equal, by as much as 6% for a soft centre in a narrow gap, and so a splitting of that size doesn't show a real distortion. A guest's move off its site may be false too. Orbitals are Kohn–Sham ones at the supercell's one k-point, which misses the band edges, and count from that functional's own valence-band top with no correction for the cell's charge, so they aren't transition levels. The nearest atoms needn't all be bonded.", "host_band_edges_on_r²SCAN's_structure_with_the_mean_potentials_aligned": {"r²SCAN": {"valence_band_top_eV": 0.0, "conduction_band_bottom_eV": 1.06}, "HSE06": {"valence_band_top_eV": -0.17, "conduction_band_bottom_eV": 1.31}}, "host_static_permittivity_in_r²SCAN_principal_values": [13.1, 13.1, 13.1], "r²SCAN": {"moments_and_shares": "within VASP's atomic spheres", "nearest_atoms_of_the_replaced_atom_Å": {"As": [2.45, 2.45, 2.45, 2.45]}, "by_charge": {"+2": {"nearest_atoms_Å": {"As": [2.38, 2.39, 2.39, 2.39]}, "guest_off_its_site_Å": 0.05, "largest_move_of_a_host_atom_Å": 0.12, "the_cell's_moment_μB": 0, "highest_filled_orbital": {"eV": -0.35, "percent_on_the_guest": 7}, "lowest_empty_orbital": {"eV": 0.24, "percent_on_the_guest": 46}}, "+1": {"nearest_atoms_Å": {"As": [2.39, 2.39, 2.39, 2.41]}, "guest_off_its_site_Å": 0.01, "largest_move_of_a_host_atom_Å": 0.08, "the_cell's_moment_μB": 1, "moment_on_the_guest_μB": 0.41, "highest_filled_orbital": {"eV": 0.01, "percent_on_the_guest": 43}, "lowest_empty_orbital": {"eV": 0.59, "percent_on_the_guest": 49}}, "0": {"nearest_atoms_Å": {"As": [2.38, 2.38, 2.38, 2.4]}, "guest_off_its_site_Å": 0.15, "largest_move_of_a_host_atom_Å": 0.17, "the_cell's_moment_μB": 0, "highest_filled_orbital": {"eV": 0.29, "percent_on_the_guest": 46}, "lowest_empty_orbital": {"eV": 0.98, "percent_on_the_guest": 45}}, "-1": {"is_settled": false, "nearest_atoms_Å": {"As": [2.37, 2.39, 2.39, 2.4]}, "guest_off_its_site_Å": 0.13, "largest_move_of_a_host_atom_Å": 0.17, "the_cell's_moment_μB": 1, "moment_on_the_guest_μB": 0.42, "highest_filled_orbital": {"eV": 0.78, "percent_on_the_guest": 42}, "lowest_empty_orbital": {"eV": 1.11, "percent_on_the_guest": 45}}, "-2": {"nearest_atoms_Å": {"As": [2.39, 2.39, 2.39, 2.39]}, "guest_off_its_site_Å": 0.13, "largest_move_of_a_host_atom_Å": 0.12, "the_cell's_moment_μB": 2, "moment_on_the_guest_μB": 0.86, "highest_filled_orbital": {"eV": 0.91, "percent_on_the_guest": 42}, "lowest_empty_orbital": {"eV": 1.64, "percent_on_the_guest": 50}}}}, "HSE06": {"moments_and_shares": "Hirshfeld's and Voronoi's, in our DFT code", "nearest_atoms_of_the_replaced_atom_Å": {"As": [2.45, 2.45, 2.45, 2.45]}, "by_charge": {"+2": {"nearest_atoms_Å": {"As": [2.36, 2.37, 2.37, 2.37]}, "guest_off_its_site_Å": 0.05, "largest_move_of_a_host_atom_Å": 0.14, "the_cell's_moment_μB": 0, "highest_filled_orbital": {"eV": -0.39, "percent_on_the_guest": 4}, "lowest_empty_orbital": {"eV": 0.61, "percent_on_the_guest": 31}}, "+1": {"nearest_atoms_Å": {"As": [2.37, 2.37, 2.37, 2.4]}, "guest_off_its_site_Å": 0.03, "largest_move_of_a_host_atom_Å": 0.11, "the_cell's_moment_μB": 1, "moment_on_the_guest_μB": 0.45, "highest_filled_orbital": {"eV": -0.09, "percent_on_the_guest": 27}, "lowest_empty_orbital": {"eV": 0.92, "percent_on_the_guest": 34}}, "0": {"nearest_atoms_Å": {"As": [2.37, 2.37, 2.37, 2.4]}, "guest_off_its_site_Å": 0.18, "largest_move_of_a_host_atom_Å": 0.2, "the_cell's_moment_μB": 0, "highest_filled_orbital": {"eV": 0.15, "percent_on_the_guest": 30}, "lowest_empty_orbital": {"eV": 1.37, "percent_on_the_guest": 33}}, "-1": {"nearest_atoms_Å": {"As": [2.36, 2.39, 2.39, 2.4]}, "guest_off_its_site_Å": 0.15, "largest_move_of_a_host_atom_Å": 0.2, "the_cell's_moment_μB": 1, "moment_on_the_guest_μB": 0.49, "highest_filled_orbital": {"eV": 0.73, "percent_on_the_guest": 28}, "lowest_empty_orbital": {"eV": 1.52, "percent_on_the_guest": 33}}}}, "DD-RSH-CAM": {"moments_and_shares": "Hirshfeld's and Voronoi's, in our DFT code", "nearest_atoms_of_the_replaced_atom_Å": {"As": [2.44, 2.44, 2.44, 2.44]}, "by_charge": {"+2": {"nearest_atoms_Å": {"As": [2.35, 2.36, 2.36, 2.36]}, "guest_off_its_site_Å": 0.06, "largest_move_of_a_host_atom_Å": 0.15, "the_cell's_moment_μB": 0, "highest_filled_orbital": {"eV": -0.38, "percent_on_the_guest": 3}, "lowest_empty_orbital": {"eV": 0.7, "percent_on_the_guest": 30}}, "+1": {"nearest_atoms_Å": {"As": [2.37, 2.36, 2.36, 2.39]}, "guest_off_its_site_Å": 0.02, "largest_move_of_a_host_atom_Å": 0.1, "the_cell's_moment_μB": 1, "moment_on_the_guest_μB": 0.48, "highest_filled_orbital": {"eV": -0.11, "percent_on_the_guest": 25}, "lowest_empty_orbital": {"eV": 1.02, "percent_on_the_guest": 33}}, "0": {"nearest_atoms_Å": {"As": [2.36, 2.36, 2.36, 2.4]}, "guest_off_its_site_Å": 0.17, "largest_move_of_a_host_atom_Å": 0.2, "the_cell's_moment_μB": 0, "highest_filled_orbital": {"eV": 0.14, "percent_on_the_guest": 28}, "lowest_empty_orbital": {"eV": 1.46, "percent_on_the_guest": 32}}, "-1": {"nearest_atoms_Å": {"As": [2.35, 2.38, 2.39, 2.4]}, "guest_off_its_site_Å": 0.15, "largest_move_of_a_host_atom_Å": 0.19, "the_cell's_moment_μB": 1, "moment_on_the_guest_μB": 0.52, "highest_filled_orbital": {"eV": 0.71, "percent_on_the_guest": 26}, "lowest_empty_orbital": {"eV": 1.59, "percent_on_the_guest": 32}}, "-2": {"nearest_atoms_Å": {"As": [2.38, 2.39, 2.39, 2.39]}, "guest_off_its_site_Å": 0.15, "largest_move_of_a_host_atom_Å": 0.13, "the_cell's_moment_μB": 2, "moment_on_the_guest_μB": 1.06, "highest_filled_orbital": {"eV": 0.85, "percent_on_the_guest": 27}, "lowest_empty_orbital": {"eV": 2.17, "percent_on_the_guest": 1}}}}}, "structure": {"host": {"relaxed_in": "r²SCAN", "relaxed_by": "our DFT code", "cell": {"a": 11.34}, "sites": [["Ga", "4a", 0, 0, 0], ["Ga", "24g", 0.0002, 0.25, 0.25], ["Al", "4b", 0.5, 0.5, 0.5], ["As", "16e", 0.3751, 0.3751, 0.3751], ["As", "16e", 0.875, 0.875, 0.875]], "starting_structure": "an ordered model of a disordered alloy, made by putting other elements into a structure from the Materials Project or the Crystallography Open Database and relaxing it with the learned potential PET-OMat"}, "defect_in_r²SCAN": {"supercell_vectors_Å": [[0.0, 11.34, 0.0], [-11.34, 0.0, 0.0], [0.0, 0.0, 11.34]], "the_16_nearest_atoms_from_the_guest_by_charge_Å": {"+2": [["As", 1.38, 1.37, -1.37], ["As", 1.44, -1.35, 1.35], ["As", -1.35, -1.35, -1.43], ["As", -1.35, 1.44, 1.35], ["Ga", -2.81, -2.81, 0.0], ["Ga", 0.01, -2.81, 2.82], ["Ga", -2.81, 0.01, 2.82], ["Ga", 0.09, -2.81, -2.88], ["Ga", -2.81, 0.08, -2.88], ["Ga", 2.89, -2.81, -0.08], ["Ga", -2.81, 2.89, -0.08], ["Ga", 2.89, 0.09, 2.82], ["Ga", 0.09, 2.89, 2.82], ["Ga", -0.01, 2.87, -2.86], ["Ga", 2.87, -0.01, -2.86], ["Ga", 2.87, 2.87, 0.02]], "+1": [["As", -1.4, -1.4, -1.34], ["As", -1.4, 1.34, 1.4], ["As", 1.34, -1.4, 1.4], ["As", 1.39, 1.39, -1.39], ["Ga", -2.83, 0.03, -2.83], ["Ga", 0.03, -2.83, -2.83], ["Ga", -2.83, 2.83, -0.03], ["Ga", 2.83, -2.83, -0.03], ["Ga", 2.83, 0.03, 2.83], ["Ga", 0.03, 2.83, 2.83], ["Ga", 0.0, 2.84, -2.84], ["Ga", 2.84, 0.0, -2.84], ["Ga", 2.84, 2.84, 0.0], ["Ga", -2.85, -2.85, 0.03], ["Ga", -0.02, -2.85, 2.85], ["Ga", -2.85, -0.02, 2.85]], "0": [["As", -1.46, 1.17, 1.46], ["As", 1.17, -1.46, 1.46], ["As", -1.46, -1.46, -1.18], ["As", 1.38, 1.38, -1.4], ["Ga", 2.77, 2.77, 0.06], ["Ga", -0.07, 2.78, -2.79], ["Ga", 2.78, -0.07, -2.79], ["Ga", -0.07, 2.7, 2.88], ["Ga", -2.88, 2.7, 0.07], ["Ga", 2.71, -0.07, 2.88], ["Ga", 2.7, -2.88, 0.07], ["Ga", -2.88, -0.07, -2.71], ["Ga", -0.08, -2.88, -2.71], ["Ga", -2.93, -2.93, 0.1], ["Ga", -0.1, -2.93, 2.93], ["Ga", -2.93, -0.1, 2.93]], "-1, not settled": [["As", -1.45, -1.45, -1.19], ["As", -1.5, 1.24, 1.4], ["As", 1.24, -1.49, 1.4], ["As", 1.39, 1.38, -1.39], ["Ga", -0.09, 2.71, 2.84], ["Ga", -0.03, 2.78, -2.77], ["Ga", 2.78, -0.04, -2.77], ["Ga", 2.72, -0.09, 2.84], ["Ga", 2.78, 2.78, 0.04], ["Ga", -0.07, -2.86, -2.7], ["Ga", -2.86, -0.07, -2.71], ["Ga", -2.9, 2.76, 0.08], ["Ga", 2.76, -2.9, 0.08], ["Ga", -0.05, -2.91, 2.89], ["Ga", -2.91, -0.06, 2.89], ["Ga", -2.91, -2.92, 0.08]], "-2": [["As", 1.38, 1.38, -1.38], ["As", -1.44, 1.24, 1.44], ["As", 1.24, -1.44, 1.44], ["As", -1.44, -1.44, -1.25], ["Ga", 2.77, 2.77, 0.03], ["Ga", 2.77, -0.03, -2.77], ["Ga", -0.03, 2.77, -2.77], ["Ga", -0.11, 2.72, 2.87], ["Ga", 2.72, -0.11, 2.87], ["Ga", -2.87, 2.72, 0.11], ["Ga", -2.87, -0.11, -2.73], ["Ga", 2.72, -2.87, 0.11], ["Ga", -0.11, -2.88, -2.73], ["Ga", -2.9, -2.9, 0.03], ["Ga", -0.03, -2.9, 2.9], ["Ga", -2.9, -0.03, 2.9]]}}}, "notes": {"on all the methods": ["Charges from +2 to −2 were calculated, in a supercell of 64 atoms whose images lie 11.3 Å apart. There, at one mean-value k-point, away from Γ, VASP relaxed 39 defect structures with PBEsol, and then, with r²SCAN, the best at each charge that the defect held. A relaxation stops, often at its first step in the second functional, once it is predicted to gain under 4 meV more in the first or 8 meV in the second (16 after its first step), and that gain is counted. One that runs out of steps may have up to 50 meV left. The size correction (after Kumagai and Oba) uses a static permittivity of 13.1. Of the structures in PBEsol, 20 began from random distortions, at charges of +2, +1, 0, −1 and −2. Where PBEsol left other forms near the best there, the lowest few were relaxed in r²SCAN too. That stage found no clearly lower state that is counted.", "An electron that might trap itself beside it wasn't sought.", "Only the nearest neighbours are listed, so longer bonds may be left out.", "Every value leaves out spin–orbit coupling, which in r²SCAN narrows the host's gap by 0.10 eV (10%). It is strong in the 5d shell of Ir, so any level or spin that involves that shell is less sure.", "The host was relaxed with its symmetry kept. On a coarser k-mesh that both codes took, VASP's gap with the supercell's PAW files differs from our DFT code's in HSE06 by −0.015 eV (−1.0%), and in DD-RSH-CAM by −0.066 eV (−3.8%). The conduction-band bottom is set by our DFT code's gap, so depths below it from VASP's cells would change by as much against VASP's own.", "DD-RSH-CAM's share of exact exchange comes from the electronic permittivity in r²SCAN, and wasn't made self-consistent. Fitted to the screening in the random-phase approximation on r²SCAN's bands, its inverse range is 1.20 Å⁻¹.", "The search can still miss a lower structure. In 91 settled defects of a random sample, twelve further random starting structures at each charge that they held lowered the least energy at some Fermi level by over 0.1 eV in 11, in r²SCAN's first supercell. The median of those falls was 0.4 eV (17% of the gap), and the largest 1.9 eV. Counting unstable charges too, 27 of 424 states fell by over 0.1 eV. This record's values include no such further random structures.", "To scale any error here, 0.1 eV is 6.7% of this crystal's gap in HSE06. The tests and other runs of ours that the methods' notes cite mostly used earlier builds of the programs."], "on r²SCAN": ["Aligned by the mean electrostatic potential, HSE06's valence-band top lies 0.17 eV below r²SCAN's, and its conduction-band bottom 0.25 eV above r²SCAN's, whose gap is 1.06 eV with the supercell's settings. Unless it is said below, a deep level stays put while those edges move, so its depth changes by that edge's shift.", "With r²SCAN, VASP also relaxed the states that are stable or nearly so in a larger supercell, of 128 atoms whose images lie 16.0 Å apart, and corrected them likewise. That changed their energies by +0.07 eV at +2, +0.21 eV at +1, +0.39 eV at 0, +0.23 eV at −1 and +0.25 eV at −2. In that cell they and the perfect crystal were last relaxed with four k-points in place of one, which by itself changed their energies by up to 0.30 eV. The results include those changes, while the structures and the relaxation that follows a capture are the first cell's. Any other charge takes the change of the nearest one that was repeated. Counting from the valence-band top, the first cell alone gave (+2/+1) at 0.00 eV; (+1/0) at 0.50 eV; (0/−1) at 1.14 eV; (−1/−2) at 1.46 eV. A still larger cell might move (+2/+1), (+1/0), (0/−1) and the formation energy by up to as much again, either way.", "At a charge of 0, it has 4 As at 2.38 to 2.40 Å, where Al had 4 As at 2.45 Å. At a charge of −1, with one unpaired electron and 55% of the atoms' spin on one Ir, it has 4 As at 2.37 to 2.40 Å, where Al had 4 As at 2.45 Å. At a charge of +1, with one unpaired electron and 60% of the atoms' spin on one Ir, it has 4 As at 2.39 Å, where Al had 4 As at 2.45 Å. At a charge of +2, it has 4 As at 2.39 Å, where Al had 4 As at 2.45 Å. At a charge of −2, with two unpaired electrons and 62% of the atoms' spin on one Ir, it has 4 As at 2.39 Å, where Al had 4 As at 2.45 Å.", "These energies put the crystal 2 meV per atom above its competing phases of other formulas, which is within the functional's error, so it is taken as level with them, which narrows the chemical potentials' range or fixes them.", "At a charge of +1 the defect can capture an electron from the conduction-band bottom, which frees 0.80 eV. The atoms then move, by 3.0 amu^½ Å in mass-weighted distance, and give 0.19 eV to phonons. By the forces that set off that motion, the phonons' mean energy is 21 meV. Any error in HSE06's gap passes into these energies. This isn't the light of a transition within Ir's own d or f shells, which wasn't calculated. In our tests of an earlier version of this method in GaN, emission peaks were 0.15 to 0.9 eV too low, or 4 to 26% of its gap. In r²SCAN a larger supercell with four k-points makes the relaxation energy 95% lower. If the defect's level is nearly degenerate, those four can hide a real Jahn–Teller distortion, and that cell's value may itself be too low. Neither cell's value is known to be right. This capture's own is the first cell's, so it and the distance, Huang–Rhys factor, barrier and emission that go with it can't be trusted. The zero-phonon line doesn't depend on it.", "Where Ir has a partly filled d or f shell, its levels are less sure, since r²SCAN misplaces such a shell. The spin isn't settled, since in the first supercell, with three unpaired electrons the charge of −1 lies only about 0.10 eV higher than with one. That near the valence-band top, and at so high a charge, (+2/+1) may not lie in the gap at all, given the error of the correction for the cell's size. That near the conduction-band bottom, and at so high a charge, (−1/−2) may not lie in the gap at all, given the error of the correction for the cell's size. No sure result came of the search for a distortion that traps a hole at a charge of 0, so a lower state at a charge of +1 may have been missed.", "The level (+2/+1) lies inside r²SCAN's own valence band, and would leave the gap if it moved with that edge to HSE06's. The level (−1/−2) lies inside r²SCAN's own conduction band, and would leave the gap if it moved with that edge to HSE06's.", "The chemical potentials rest on energies at 0 K in r²SCAN, by our DFT code, of the elements, the host and any competing phases, each relaxed within its symmetry and searched for lower magnetic states in small cells. Those phases were picked from lists of known and predicted crystals by earlier calculations and learned potentials' estimates, so one may have been missed. Unmeasured cells that seem to be only the host with a little of the guest weren't counted."], "on HSE06": ["Our DFT code then relaxed the perfect cell and seven of the defect's structures in HSE06, on the same lattice. The perfect cell's atoms hardly moved. The valence-band top and the gap of 1.48 eV are HSE06's by our DFT code for the crystal's own cell, whose atoms were relaxed likewise, but on a k-mesh and with its symmetry kept. That hardly changed the gap.", "At each structure's end our DFT code searched for a lower electronic state, with the net spin free. The atoms were held in that search, so it can miss a state that is lower only once they have moved. For the states that count it found none more than 0.03 eV lower.", "With r²SCAN, VASP also relaxed the states that are stable or nearly so in a larger supercell, of 128 atoms whose images lie 16.0 Å apart, and corrected them likewise. That changed their energies by +0.07 eV at +2, +0.21 eV at +1, +0.39 eV at 0, +0.23 eV at −1 and +0.25 eV at −2. In that cell they and the perfect crystal were last relaxed with four k-points in place of one, which by itself changed their energies by up to 0.30 eV. HSE06 wasn't run in that cell, and its energies at those charges are given the same changes. A still larger cell might move a level by up to as much again, either way. Any other charge takes the change of the nearest one that was repeated.", "As the Fermi level rises through the gap, the defect's charge goes from +2 to +1, then 0, then −1. (+2/+1) lies 0.10 eV above the valence-band top and 1.38 eV below the conduction-band bottom. (+1/0) lies 0.62 eV above the valence-band top and 0.87 eV below the conduction-band bottom. (0/−1) lies 0.97 eV above the valence-band top and 0.52 eV below the conduction-band bottom.", "Counting from the valence-band top, the study from r²SCAN's energies, in the same gap, has (+2/+1) at 0.15 eV; (+1/0) at 0.68 eV; (0/−1) at 0.98 eV; (−1/−2) at 1.48 eV.", "At a charge of 0, it has 4 As at 2.37 to 2.40 Å, where Al had 4 As at 2.45 Å. At a charge of +1, with one unpaired electron and 44% of the atoms' spin on one Ir, it has 4 As at 2.38 Å, where Al had 4 As at 2.45 Å. At a charge of −1, with one unpaired electron and 46% of the atoms' spin on one Ir, it has 4 As at 2.36 to 2.40 Å, where Al had 4 As at 2.45 Å. At a charge of +2, it has 4 As at 2.37 Å, where Al had 4 As at 2.45 Å.", "The defect's own relaxation in HSE06 gained 0.01 eV at +2, 0.01 eV at +1, 0.01 eV at 0, 0.01 eV at −1 and 0.00 eV at −2.", "At a charge of +1 the defect can capture an electron from the conduction-band bottom, which frees 0.87 eV. The atoms then move, by 3.3 amu^½ Å in mass-weighted distance, and give 0.18 eV to phonons. By the forces that set off that motion, the phonons' mean energy is 20 meV. Any error in HSE06's gap passes into these energies. This isn't the light of a transition within Ir's own d or f shells, which wasn't calculated. This hybrid's light, as it's calculated here, wasn't checked against measurement. In r²SCAN a larger supercell with four k-points makes the relaxation energy 95% lower. If the defect's level is nearly degenerate, those four can hide a real Jahn–Teller distortion, and that cell's value may itself be too low. Neither cell's value is known to be right. This capture's own is the first cell's, so it and the distance, Huang–Rhys factor, barrier and emission that go with it can't be trusted. The zero-phonon line doesn't depend on it.", "Where Ir has a partly filled d or f shell, its levels are less sure, since its starting structures and spins come from semilocal functionals, and a hybrid too can misplace such a shell. That near the valence-band top, and at so high a charge, (+2/+1) may not lie in the gap at all, given the error of the correction for the cell's size. No sure result came of the search for a distortion that traps a hole at a charge of 0, so a lower state at a charge of +1 may have been missed."], "on DD-RSH-CAM": ["Our DFT code then relaxed the perfect cell and seven of the defect's structures in DD-RSH-CAM, on the same lattice. The perfect cell's atoms moved by up to 0.01 Å, which gained 0.00 eV, and the defect's structures were given the same moves beforehand. The valence-band top and the gap of 1.71 eV are DD-RSH-CAM's by our DFT code for the crystal's own cell, whose atoms were relaxed likewise, but on a k-mesh and with its symmetry kept. That hardly changed the gap. DD-RSH-CAM's share of exact exchange falls from 100% at short range to 9% at long range, which is the inverse of the crystal's electronic permittivity, and is half way between at 0.4 Å.", "At each structure's end our DFT code searched for a lower electronic state, with the net spin free. The atoms were held in that search, so it can miss a state that is lower only once they have moved. For the states that count it found none more than 0.03 eV lower.", "With r²SCAN, VASP also relaxed the states that are stable or nearly so in a larger supercell, of 128 atoms whose images lie 16.0 Å apart, and corrected them likewise. That changed their energies by +0.07 eV at +2, +0.21 eV at +1, +0.39 eV at 0, +0.23 eV at −1 and +0.25 eV at −2. In that cell they and the perfect crystal were last relaxed with four k-points in place of one, which by itself changed their energies by up to 0.30 eV. DD-RSH-CAM wasn't run in that cell, and its energies at those charges are given the same changes. A still larger cell might move a level by up to as much again, either way. Any other charge takes the change of the nearest one that was repeated.", "As the Fermi level rises through the gap, the defect's charge goes from +2 to +1, then 0, then −1, then −2. (+2/+1) lies 0.14 eV above the valence-band top and 1.57 eV below the conduction-band bottom. (+1/0) lies 0.65 eV above the valence-band top and 1.05 eV below the conduction-band bottom. (0/−1) lies 1.00 eV above the valence-band top and 0.71 eV below the conduction-band bottom. (−1/−2) lies 1.51 eV above the valence-band top and 0.19 eV below the conduction-band bottom.", "Counting from the valence-band top, the study from r²SCAN's energies, in HSE06's gap of 1.5 eV, has (+2/+1) at 0.15 eV; (+1/0) at 0.68 eV; (0/−1) at 0.98 eV; (−1/−2) at 1.48 eV. That puts (+2/+1) 1.34 eV, (+1/0) 0.80 eV, (0/−1) 0.51 eV and (−1/−2) 0.01 eV below HSE06's conduction-band bottom.", "At a charge of 0, it has 4 As at 2.36 to 2.40 Å, where Al had 4 As at 2.44 Å. At a charge of +1, with one unpaired electron and 46% of the atoms' spin on one Ir, it has 4 As at 2.36 to 2.39 Å, where Al had 4 As at 2.44 Å. At a charge of −1, with one unpaired electron and 49% of the atoms' spin on one Ir, it has 4 As at 2.35 to 2.40 Å, where Al had 4 As at 2.44 Å. At a charge of +2, it has 4 As at 2.36 Å, where Al had 4 As at 2.44 Å. At a charge of −2, with two unpaired electrons and 53% of the atoms' spin on one Ir, it has 4 As at 2.39 Å, where Al had 4 As at 2.44 Å.", "The defect's own relaxation in DD-RSH-CAM gained 0.01 eV at +2, 0.01 eV at +1, 0.01 eV at 0, 0.01 eV at −1 and 0.01 eV at −2.", "At a charge of −1 the defect can capture a hole from the valence-band top, which frees 1.00 eV. The atoms then move, by 2.1 amu^½ Å in mass-weighted distance, and give 0.13 eV to phonons. By the forces that set off that motion, the phonons' mean energy is 25 meV. Any error in DD-RSH-CAM's gap passes into these energies. This isn't the light of a transition within Ir's own d or f shells, which wasn't calculated. This hybrid's light, as it's calculated here, wasn't checked against measurement. In r²SCAN a larger supercell with four k-points makes the relaxation energy 60% lower. With those four the defect's level is a partly filled band, which can hide a real Jahn–Teller distortion, so that cell's value may itself be too low. Neither cell's value is known to be right. This capture's own is the first cell's, so it and the distance, Huang–Rhys factor, barrier and emission that go with it can't be trusted. The zero-phonon line doesn't depend on it.", "Where Ir has a partly filled d or f shell, its levels are less sure, since its starting structures and spins come from semilocal functionals, and a hybrid too can misplace such a shell. That near the valence-band top, and at so high a charge, (+2/+1) may not lie in the gap at all, given the error of the correction for the cell's size. That near the conduction-band bottom, and at so high a charge, (−1/−2) may not lie in the gap at all, given the error of the correction for the cell's size. No sure result came of the search for a distortion that traps a hole at a charge of 0, so a lower state at a charge of +1 may have been missed."]}, "run_times": ["HSE06 single point, with a search for lower states, in our DFT code, 2 runs (64 atoms): 232 to 681 s each on 8 vCPUs (AMD EPYC, Intel Xeon).", "HSE06 relaxation, with a search for lower states, in our DFT code, 8 runs (64 atoms): 155 to 2,120 s each on 8 vCPUs (AMD EPYC, Intel Xeon).", "HSE06 band edges of the host in our DFT code, 2 runs (16 atoms): 21 to 26 s each on 16 vCPUs (AMD EPYC).", "HSE06 relaxation of the host's own cell in our DFT code (16 atoms): 37 s on 16 vCPUs (Intel Xeon).", "DD-RSH-CAM single point, with a search for lower states, in our DFT code, 2 runs (64 atoms): 204 to 971 s each on 8 vCPUs (AMD EPYC, Intel Xeon).", "DD-RSH-CAM relaxation, with a search for lower states, in our DFT code, 8 runs (64 atoms): 645 to 3,026 s each on 8 vCPUs (Intel Xeon).", "DD-RSH-CAM band edges of the host in our DFT code, 2 runs (16 atoms): 25 to 32 s each on 16 vCPUs (AMD EPYC).", "DD-RSH-CAM relaxation of the host's own cell in our DFT code (16 atoms): 61 s on 8 vCPUs (AMD EPYC).", "HSE06 single point of a reference in our DFT code, 2 runs (1 atoms): 9 to 16 s each on 8 vCPUs (AMD EPYC).", "r²SCAN single point, with a search for lower states, in our DFT code, 6 runs (64 atoms): 88 to 281 s each on 8 vCPUs (AMD EPYC, Intel Xeon).", "r²SCAN single point of a reference in our DFT code, 2 runs (1 atoms): 3 to 5 s each on 8 vCPUs (AMD EPYC).", "G₀W₀ of the host in our DFT code (16 atoms): 25 s on 16 vCPUs (AMD EPYC).", "G₀W₀ of a doped supercell in our DFT code, 2 runs (64 atoms): 121 to 160 s each on 16 vCPUs (AMD EPYC)."]}